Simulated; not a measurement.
{"formula": "PbHgMnCl6", "space_group": "P-31c", "property": "band gap", "method": {"name": "HSE06, without phonons or spin–orbit coupling, but for the values that name the coupling", "program": "dft", "known_error": "In our tests on 44 magnetic insulators of 3d metals, HSE06 missed the measured gap, mostly an edge of absorption, by 0.7 eV on average, and was usually too wide."}, "notes": ["Whether the gap is direct is judged in the zone of the magnetic cell, which is twice as large as the crystal's primitive cell and folds its bands.", "Excitations within a partly filled d shell can absorb light far below this gap.", "That is with the moments along c, and is only an estimate, since a magnet's band edges may be other states in the two methods.", "The remaining notes are on the crystal's structure and ground state.", "r²SCAN+U+rVV10 can choose the wrong magnetic order, or give one to a crystal that really has none."], "caution": "The crystal's structure or ground state is in some doubt; see the notes after the results.", "structure": {"cell": {"a": 6.685, "c": 12.315}, "sites": [["Pb", "2b", 0, 0, 0], ["Hg", "2c", "1/3", "2/3", 0.25], ["Mn", "2d", "2/3", "1/3", 0.25], ["Cl", "12i", 0.015, 0.3664, 0.6309]], "relaxed_in": "r²SCAN+U+rVV10 (U = 1.7 eV on Mn)", "starting_structure": "a calculated one from the Alexandria database"}, "values": {"band_gap_eV": 3.48, "gap_type": "indirect", "least_direct_gap_eV": 3.6, "band_gap_with_spin_orbit_eV": 3.34, "sizes_of_the_largest_moments_within_atomic_spheres_μB": {"Mn": 4.5}}, "ground_state": {"method": "r²SCAN+U+rVV10", "program": "dft", "energy_above_hull_meV_per_atom": 38, "band_gap_eV": 2.74, "band_gap_with_spin_orbit_eV": 2.6, "magnetic_order": "antiferromagnetic"}, "notes_on_the_results": {"notes": ["The gap with spin–orbit coupling is HSE06's, less the 0.14 eV that the coupling takes from the gap in r²SCAN+U+rVV10 on this structure.", "The remaining notes are on the crystal's structure and ground state.", "The ground state's band edges weren't searched for again with spin–orbit coupling, so its gap with that may be too wide."]}, "run_times": {"this_property": ["HSE06 single point with band energies (36 atoms, 6 k-points, bands at 11 k-points, spin-polarised): 3.9 min on 32 vCPUs (Intel Xeon)."]}}